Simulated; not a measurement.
{"material": "amorphous Si₅₀Li₂₅Sr₂₅ oxide", "family": "silicate glasses and oxynitrides", "design": {"base": "Si", "second": "Sr", "second_percent": 25, "third": "Li", "third_percent": 25, "fourth": null, "fourth_percent": 0, "nitrogen": 0}, "nominal_atomic_percent": {"Li": 10.53, "O": 57.89, "Si": 21.05, "Sr": 10.53}, "method": "One cell of this glass, which learned potentials quenched from the melt and DFT then relaxed. One cell's values scatter about the glass's. Springs kept the hot anions from pairing. So fast a quench leaves more disorder than a real glass has, and the composition may really crystallise or unmix. VASP then calculated the cells in r²SCAN+rVV10 at one k-point, without spin. A learned potential proposes how the ions follow a strain or a field, and directions in which it slides are pinned. That can leave one cell's modulus a fifth too high. The moduli are Voigt's averages, an upper bound. Neighbours are counted within 1.32 times the cation's usual distance to its three nearest anions, and their means are over the cations. The mean bond length averages each kind of bond's median. The formation energy is from the elements' crystals and molecules, with no correction. The electrons' responses are plain r²SCAN's. The spectrum is of independent electrons on a finer mesh, with the empty bands raised by HSE06's shift. Tauc's line is fitted where α is 30,000 to 200,000 per cm, and no gap is given where it ends well below the cells' lowest transitions. The index is at 633 nm, from ε∞ in a finite field, with that spectrum's dispersion.", "check_against_measurements": {"summary": "Against measurements on dense films and bulk glasses of oxides and oxynitrides, this method's mean error, and its root-mean-square error in a change, were: density 1% low and 5% (45 cases); Young's modulus 18% low and 21% (29 cases); index 1% high and 3% (34 cases); dielectric constant κ 3% low and 37% (76 cases); Tauc gap 13% low and 23% (31 cases, and 1 with no value). Over amorphous materials of all sorts, they were 1% high and 2% for 50 bond lengths, and 1% high and 13% for 53 coordination numbers. No formation energy or thermal conductivity was compared.", "properties": {"density": {"bar": "met", "least_change_taken_as_resolved": "12%"}, "Young's modulus": {"bar": "missed, with an error in a change of 21% (23% among films), against a bar of 11% and 64% for predicting no change", "least_change_taken_as_resolved": "26%"}, "refractive index": {"bar": "missed, with an error in a change of 4.1% among films, against a bar of 3.5% and 19% for predicting no change", "least_change_taken_as_resolved": "7%"}, "dielectric constant κ": {"bar": "missed, with an error in a change of 37% (45% among films), against a bar of 15% and 90% for predicting no change", "least_change_taken_as_resolved": "45%"}, "Tauc gap": {"bar": "missed, with an error in a change of 23%, against a bar of 9% and 39% for predicting no change", "least_change_taken_as_resolved": "26%"}, "mean bond length": {"bar": "missed, with an error in a change of 2.7% among films, against a bar of 2% and 22% for predicting no change", "least_change_taken_as_resolved": "4%"}, "mean coordination number": {"bar": "missed, with an error in a change of 13% (15% among films), against a bar of 10% and 69% for predicting no change", "least_change_taken_as_resolved": "17%"}}}, "atoms_in_the_cell": {"Li": 10, "O": 57, "Si": 21, "Sr": 10}, "density_g_per_cm3": 3.098, "youngs_modulus_gpa": 73.002, "mean_coordination": 4.707, "mean_bond_length_angstrom": 2.033, "formation_energy_ev_per_atom": -3.01, "bulk_modulus_gpa": 61.134, "shear_modulus_gpa": 28.057, "failures": [], "structure_from_the_learned_potential": {"cubic_cell_side_angstrom": 10.98, "positions_angstrom": {"Li": [[4.985, 5.214, 1.87], [4.454, 6.894, 7.994], [7.902, 5.57, 0.81], [10.423, 9.332, 8.934], [6.183, 6.036, 6.503], [3.553, 4.373, 4.663], [2.431, 3.439, 1.119], [6.066, 4.527, 3.863], [8.612, 10.959, 6.513], [1.775, 0.651, 10.765]], "O": [[2.826, 7.413, 3.956], [4.702, 7.286, 0.511], [9.907, 8.212, 7.244], [0.664, 1.747, 3.973], [6.817, 4.42, 2.115], [6.241, 2.708, 7.385], [8.348, 2.917, 0.508], [8.41, 8.952, 9.23], [5.362, 2.949, 4.808], [1.324, 0.7, 8.826], [8.209, 4.612, 9.185], [9.732, 0.108, 8.074], [0.997, 5.072, 9.326], [10.392, 2.665, 8.255], [2.136, 7.309, 0.854], [5.221, 8.367, 3.734], [2.794, 2.602, 7.754], [7.143, 1.802, 2.682], [4.684, 7.16, 6.002], [10.356, 1.336, 10.37], [1.908, 10.451, 4.054], [8.468, 10.671, 0.399], [9.467, 2.646, 3.273], [10.858, 9.87, 10.754], [6.646, 8.967, 0.212], [7.031, 4.67, 5.525], [7.66, 6.887, 7.751], [3.34, 1.792, 0.057], [5.676, 5.403, 8.334], [3.59, 10.966, 7.599], [0.674, 7.811, 9.852], [3.127, 1.831, 4.795], [1.349, 0.872, 6.307], [5.239, 0.255, 4.265], [4.916, 0.002, 1.267], [9.237, 7.54, 3.257], [1.227, 6.903, 7.517], [8.646, 0.091, 4.072], [4.23, 2.22, 2.57], [0.586, 7.64, 5.197], [6.653, 0.048, 9.446], [5.294, 8.273, 9.053], [5.796, 2.488, 0.51], [2.264, 9.763, 0.293], [1.941, 5.182, 5.076], [7.582, 9.375, 6.671], [4.691, 5.646, 3.728], [7.842, 2.204, 5.316], [10.507, 0.579, 1.896], [0.645, 3.004, 1.568], [3.045, 6.643, 9.469], [9.699, 5.963, 1.156], [0.117, 8.371, 1.668], [0.496, 6.16, 3.092], [3.546, 4.936, 0.523], [6.943, 6.512, 10.344], [10.16, 5.689, 6.258]], "Si": [[3.302, 6.469, 0.141], [4.551, 1.551, 1.1], [1.51, 6.514, 4.331], [1.067, 8.642, 0.281], [1.803, 0.894, 4.743], [4.444, 7.094, 4.392], [7.162, 5.74, 8.862], [10.716, 1.181, 8.717], [10.874, 7.064, 6.573], [10.33, 6.99, 2.193], [10.041, 0.107, 0.401], [1.425, 6.572, 9.093], [4.588, 1.687, 4.096], [8.297, 8.38, 7.673], [7.097, 2.962, 1.456], [10.878, 2.075, 2.588], [7.539, 9.963, 10.197], [6.611, 3.159, 5.922], [2.404, 1.058, 7.582], [5.872, 7.729, 10.431], [8.287, 1.63, 3.859]], "Sr": [[7.878, 2.202, 9.081], [5.208, 9.652, 6.212], [4.252, 10.346, 9.837], [3.33, 9.359, 2.462], [9.03, 5.176, 4.22], [10.549, 9.581, 3.882], [6.769, 9.985, 2.666], [0.909, 4.034, 7.014], [4.347, 3.569, 9.255], [10.296, 4.07, 10.648]]}}, "structure_relaxed_by_dft": {"cubic_cell_side_angstrom": 10.946, "positions_angstrom": {"Li": [[4.971, 5.146, 1.857], [4.406, 6.868, 7.956], [7.837, 5.595, 0.827], [10.413, 9.309, 8.899], [6.156, 6.021, 6.483], [3.483, 4.274, 4.599], [2.434, 3.405, 1.087], [6.055, 4.484, 3.864], [8.567, 10.94, 6.439], [1.768, 0.61, 10.735]], "O": [[2.812, 7.376, 3.903], [4.65, 7.282, 0.521], [9.871, 8.213, 7.207], [0.663, 1.752, 3.975], [6.842, 4.404, 2.118], [6.193, 2.709, 7.416], [8.388, 2.823, 0.557], [8.391, 8.922, 9.217], [5.374, 2.912, 4.815], [1.333, 0.713, 8.794], [8.156, 4.574, 9.2], [9.707, 0.087, 8.04], [0.954, 5.077, 9.264], [10.349, 2.654, 8.185], [2.076, 7.252, 0.839], [5.233, 8.282, 3.712], [2.776, 2.615, 7.683], [7.124, 1.795, 2.729], [4.633, 7.103, 5.977], [10.318, 1.36, 10.318], [1.953, 10.436, 3.992], [8.461, 10.615, 0.427], [9.434, 2.668, 3.331], [10.879, 9.901, 10.722], [6.625, 8.929, 0.232], [7.025, 4.646, 5.531], [7.652, 6.855, 7.748], [3.354, 1.77, 0.055], [5.641, 5.391, 8.303], [3.605, 0.005, 7.569], [0.645, 7.815, 9.8], [3.13, 1.85, 4.783], [1.357, 0.815, 6.272], [5.222, 0.219, 4.257], [4.948, 10.936, 1.271], [9.169, 7.596, 3.23], [1.236, 6.925, 7.468], [8.643, 0.089, 4.117], [4.243, 2.209, 2.568], [0.587, 7.639, 5.153], [6.644, 0.059, 9.448], [5.273, 8.257, 9.023], [5.815, 2.482, 0.521], [2.307, 9.704, 0.271], [1.894, 5.151, 5.02], [7.526, 9.336, 6.65], [4.647, 5.572, 3.704], [7.818, 2.155, 5.383], [10.465, 0.619, 1.906], [0.635, 3.048, 1.589], [3.017, 6.634, 9.435], [9.628, 6.008, 1.119], [0.111, 8.394, 1.656], [0.439, 6.169, 3.059], [3.542, 4.905, 0.51], [6.888, 6.482, 10.329], [10.12, 5.697, 6.225]], "Si": [[3.269, 6.437, 0.137], [4.572, 1.537, 1.1], [1.482, 6.495, 4.28], [1.068, 8.626, 0.269], [1.819, 0.897, 4.714], [4.415, 7.028, 4.362], [7.126, 5.714, 8.85], [10.686, 1.177, 8.67], [10.841, 7.074, 6.533], [10.258, 7.028, 2.163], [10.017, 0.144, 0.406], [1.402, 6.574, 9.045], [4.594, 1.666, 4.092], [8.265, 8.359, 7.657], [7.118, 2.932, 1.478], [10.831, 2.109, 2.602], [7.523, 9.925, 10.191], [6.592, 3.142, 5.948], [2.403, 1.061, 7.543], [5.829, 7.709, 10.413], [8.267, 1.627, 3.906]], "Sr": [[7.878, 2.177, 9.069], [5.156, 9.587, 6.186], [4.257, 10.341, 9.8], [3.37, 9.311, 2.421], [8.983, 5.211, 4.192], [10.556, 9.594, 3.88], [6.805, 9.894, 2.696], [0.877, 4.032, 6.972], [4.378, 3.504, 9.187], [10.256, 4.086, 10.63]]}}, "run_times": ["melt and quench on the learned potential PET-MAD-S 1.6 (with VASP's single points, to correct its pressure), 6 runs (98 to 101 atoms): 5,914 to 7,505 s each on 4 vCPUs (AMD EPYC).", "r²SCAN+rVV10 relaxation in VASP, 6 runs (98 to 101 atoms): 317 to 981 s each on 16 vCPUs (AMD EPYC, Intel Xeon).", "r²SCAN response to a field in VASP, 4 runs (98 to 101 atoms): 1,314 to 1,871 s each on 16 vCPUs (AMD EPYC).", "r²SCAN+rVV10 force constants in VASP, 4 runs (98 to 101 atoms): 363 to 696 s each on 16 vCPUs (AMD EPYC, Intel Xeon).", "r²SCAN+rVV10 elastic constants in VASP, 6 runs (98 to 101 atoms): 744 to 1,038 s each on 16 vCPUs (AMD EPYC, Intel Xeon).", "HSE06 levels in VASP, 4 runs (98 to 101 atoms): 117 to 241 s each on 16 vCPUs (AMD EPYC, Intel Xeon).", "r²SCAN optical spectrum in VASP, 4 runs (98 to 101 atoms): 406 to 715 s each on 16 vCPUs (AMD EPYC, Intel Xeon)."]}